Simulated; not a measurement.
{"formula": "NbRh", "space_group": "P4/mmm", "property": "vacancy", "of": {"defect": "Rh vacancy", "charge": 0}, "method": {"name": "r²SCAN supercell, relaxed in a fixed cell", "program": "dft", "known_error": "In 25 pure metals the vacancy's energy was 0.3 eV from the measured one on average and up to 1.1 eV off; no alloy or metallic compound was checked, and of magnetic compounds only two oxides, whose O vacancies were 0.3 and 0.9 eV too high."}, "notes": ["It is in a supercell of 48 atoms that repeats every 9.6 Å.", "In the compound the chemical potential of Rh is at most its element's, and wherever it is lower, the vacancy costs less by as much."], "values": {"formation_energy_with_its_atom_put_in_its_element_eV": 3.09, "the_same_with_no_atom_moved_eV": 3.25, "element_as": "fcc Rh (space group Fm-3m)", "change_of_net_moment_muB": 0.0}, "structure": {"cell": {"a": 2.849, "c": 3.851}, "sites": [["Nb", "1a", 0, 0, 0], ["Rh", "1d", 0.5, 0.5, 0.5]], "relaxed_in": "r²SCAN", "starting_structure": "a measured one from the Crystallography Open Database"}, "ground_state": {"method": "r²SCAN", "program": "dft", "energy_above_hull_meV_per_atom": 0, "magnetic_order": "none"}, "notes_on_the_results": {"notes": ["Relaxing moves the nearest atoms: 8 Nb by 0.02 Å inwards on average; 4 Rh by 0.02 Å outwards on average.", "A learned potential (PET-OMat) gave DFT its first guess, and found no other low minimum by pushing the atoms around this vacancy."]}, "run_times": {"this_property": ["The learned potential PET-OMat, relaxations of a supercell with a vacancy (47 atoms, 1 defect position): 20 s on 16 vCPUs (Intel Xeon).", "r²SCAN relaxation in a fixed cell, 2 runs (3×3×3 k-mesh): 2.1 min (47 atoms, 5 steps) and 2.5 min (48 atoms, 4 steps) on 16 vCPUs (AMD EPYC).", "r²SCAN single point, 4 runs (47 atoms): from 24 s (3×3×3 k-mesh) to 7.3 min (210 k-points) on 16 vCPUs, summing to 14 min.", "r²SCAN single point, 2 runs (2 atoms): 3 s (648 k-points) and 32 s (5,040 k-points) on 4 vCPUs (AMD EPYC).", "Together these used 5.1 vCPU-hours.", "Its runs, timed or not, include those on the perfect crystal, but not any shared ones behind its element's energy."]}}